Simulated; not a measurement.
{"series": "HfO2 with n Ba on cation sites and n anion vacancies, in a cell of 32 formula units, as a (111) film at -2% strain", "what_changes": "the number n", "about": "These values are gathered from the members' own records, and the series may have further members that aren't given here. A pair of members is compared in the methods that have both. The methods disagree on it if two put it in opposite orders, each by more than any stated margin, and it's otherwise too close to tell if one is within that margin. Signs are counted likewise. A percentage is null where the mean size is within the margin. Agreement between methods doesn't show that they're right.", "quantities": [{"quantity": "the monoclinic (P2₁/c) phase's energy over that of the polar phase in the film's named orientation, in meV per formula unit"}, {"quantity": "the best-oriented polar phase's energy over that of the polar phase in the film's named orientation, in meV per formula unit"}, {"quantity": "the polar phase's gap, in eV", "methods_and_checks": ["DFT, from structures that the learned potential PET-MAD proposed. Each semilocal functional has its own relaxations, and any other method is a single point on those of r²SCAN+rVV10. A film is a bulk cell, strained from its own composition's stress-free polar phase. The gap counts a defect's level. The nearest checks against measurements follow. The HSE06 gap, against a film of Hf0.5Zr0.5O2: 6% too high on 1 value (mark 10%). This met our marks."], "agreement": {"margin": 0.03, "all methods": {"on_each_pair's_order": {"agree": 2, "disagree": 0, "too_close_to_tell": 1}}}}, {"quantity": "the barrier to uniform reversal by the tetragonal structure, in meV per formula unit"}, {"quantity": "the barrier to uniform reversal across the cation planes, in meV per formula unit"}, {"quantity": "the barrier on the lowest free path found, in meV per formula unit"}, {"quantity": "the polarisation that reverses by the tetragonal structure, in μC/cm²", "methods_and_checks": ["DFT, from structures that the learned potential PET-MAD proposed. Each semilocal functional has its own relaxations, and any other method is a single point on those of r²SCAN+rVV10. A film is a bulk cell, strained from its own composition's stress-free polar phase. The nearest checks against measurements follow, for r²SCAN+rVV10. The polarisation by the tetragonal route, against spontaneous ones inferred from Y-doped HfO2 films: 12% off on 3 values (mark 20%). This met our marks. That polarisation, against √3 times the remanent one of (111) HfO2 films with Ce, Y or Zr: 2.1 times as large on 5 values (mark 20%); the changes are 46% off; 2 of 2 go the right way. This missed our marks. A remanent value counts only the part of a film that is polar and switches."], "agreement": {"margin": 0.3, "all methods": {"on_each_pair's_order": {"agree": 1, "disagree": 0}}}}, {"quantity": "the polarisation that reverses across the cation planes, in μC/cm²", "methods_and_checks": ["DFT, from structures that the learned potential PET-MAD proposed. Each semilocal functional has its own relaxations, and any other method is a single point on those of r²SCAN+rVV10. A film is a bulk cell, strained from its own composition's stress-free polar phase. The nearest checks against measurements follow, for r²SCAN+rVV10. The polarisation by the tetragonal route, against spontaneous ones inferred from Y-doped HfO2 films: 12% off on 3 values (mark 20%). This met our marks. That polarisation, against √3 times the remanent one of (111) HfO2 films with Ce, Y or Zr: 2.1 times as large on 5 values (mark 20%); the changes are 46% off; 2 of 2 go the right way. This missed our marks. A remanent value counts only the part of a film that is polar and switches."], "agreement": {"margin": 0.3, "all methods": {"on_each_pair's_order": {"agree": 3, "disagree": 0}}}}]}